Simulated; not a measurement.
{"formula": "Mg2GeSe4", "space_group": "Pnma", "property": "point defect", "of": {"defect": "Sb on Ge's site"}, "method": {"name": "r²SCAN supercell at one k-point, searched from several starting structures in PBEsol, corrected for its size, and set against HSE06's band edges", "program": "VASP 6.6.1, with our DFT code for the band edges and the permittivity, and pydefect 0.10.1 for the correction", "known_error": "Twenty donors' levels were 0.15 eV from measured ones on average, but the seven deeper than 0.1 eV were 0.4 off and the worst 1.4; formation energies were 0.5 eV off for Schottky and Frenkel pairs, nearly all in halides, and a like calculation of neutral oxygen vacancies was 0.8 eV off."}, "notes": ["Charges from +1 to −1 were calculated, in a supercell of 56 atoms whose images lie 10.1 Å apart. There, at one mean-value k-point, away from Γ, VASP relaxed eleven defect structures with PBEsol, and then, with r²SCAN, the best at each charge that the defect held. A relaxation stops, often at its first step in the second functional, once it is predicted to gain under 4 meV more in the first or 8 meV in the second, and that gain is counted. One that runs out of steps may have up to 50 meV left. The size correction (after Kumagai and Oba) uses a static permittivity of 9.8 to 11.5 by axis.", "The remaining notes are on the crystal's structure and ground state.", "The gap in r²SCAN is typically 20 to 30% too narrow, by our tests."], "caution": "Some of these results are doubtful; see the notes after them.", "values": {"host_band_gap_eV": 2.43, "stable_charges": [1, 0, -1], "transition_levels": [{"charges": "+1/0", "above_valence_band_eV": 1.46, "below_conduction_band_eV": 0.97}, {"charges": "0/-1", "above_valence_band_eV": 1.78, "below_conduction_band_eV": 0.64}], "formation_energy_with_fermi_level_at_valence_band_top_eV": {"+1": -0.36, "0": 1.1, "-1": 2.88}, "formation_energy_with_fermi_level_in_mid_gap_eV": 0.85, "growth_for_these_energies": {"favours_the_defect": "most", "chemical_potentials_from_elements_at_0_K_eV": {"Sb": -0.69, "Ge": -0.99}, "in_equilibrium_with": ["solid MgSe from the Materials Project", "solid MgSe₂ from the Materials Project", "solid MgSb₂Se₄ (structure by analogy)"]}, "unpaired_electrons": {"+1": 0, "0": 1, "-1": 0}, "capture_of_a_carrier": {"charge_before": 0, "captures": "hole", "zero_phonon_line_eV": 1.46, "relaxation_energy_eV": 0.42, "mean_phonon_energy_meV": 23, "huang_rhys_factor": 17.8, "classical_barrier_to_nonradiative_capture_eV": 0.64, "emission_peak_if_radiative_eV": 1.04, "emission_width_at_300_K_eV": 0.36}}, "structure": {"cell": {"a": 13.503, "b": 7.856, "c": 6.341}, "sites": [["Mg", "4a", 0, 0, 0], ["Mg", "4c", 0.2312, 0.25, 0.4968], ["Ge", "4c", 0.4116, 0.25, 0.9108], ["Se", "4c", 0.0709, 0.25, 0.748], ["Se", "4c", 0.4073, 0.25, 0.2787], ["Se", "8d", 0.168, 0.5157, 0.2458]], "relaxed_in": "r²SCAN", "starting_structure": "a calculated one from the Materials Project"}, "ground_state": {"method": "r²SCAN", "program": "our DFT code", "energy_above_hull_meV_per_atom": 0, "magnetic_order": "none"}, "notes_on_the_results": {"notes": ["Aligned by the mean electrostatic potential, HSE06's valence-band top lies 0.34 eV below r²SCAN's, and its conduction-band bottom 0.22 eV above r²SCAN's, whose gap is 1.87 eV with the supercell's settings. Unless it is said below, a deep level stays put while those edges move, so its depth changes by that edge's shift.", "At a charge of +1, it has 4 Se at 2.48 to 2.52 Å, where Ge had 4 Se at 2.33 to 2.38 Å. At a charge of 0, with one unpaired electron and 86% of the atoms' spin on four Se and one Sb, it has 4 Se at 2.61 Å, where Ge had 4 Se at 2.33 to 2.38 Å. At a charge of −1, it has 4 Se at 2.65 to 2.85 Å, where Ge had 4 Se at 2.33 to 2.38 Å, and lies 0.5 Å off the site, and one Se atom has moved 0.8 Å away from the defect's site.", "At a charge of 0 the defect can capture a hole from the valence-band top, which frees 1.46 eV. The atoms then move, by 2.6 amu^½ Å in mass-weighted distance, and give 0.42 eV to phonons, so the emission peaks at 1.04 eV. Of that relaxation, 0.10 eV is the correction for the cell's size, mostly for the ions' polarisation beyond it. The motion and its forces are only those within the cell. By the forces that set off that motion, the phonons' mean energy is 23 meV, and so the Huang–Rhys factor is 18. That makes the band 0.23 eV wide at half its height in the cold, and 0.36 eV at 300 K. The two states' parabolas cross 0.64 eV up, which is the classical barrier to capture without light. Any error in HSE06's gap passes into these energies. Stiff modes rule the phonons' mean energy, so the Huang–Rhys factor is a lower bound. In our tests in GaN, this method's emission peaks were 0.15 to 0.9 eV too low.", "With the Fermi level less than 0.36 eV above the valence-band top its energy is below zero, so it would form until it had pushed the Fermi level back.", "Only the nearest neighbours are listed, so longer bonds may be left out. HSE06 often makes so wide a gap too narrow, by a few tenths of an eV or, in the widest, by over 2 eV, so levels may lie further from one edge or both than is given, and one just inside the true gap may be missed. The edges' error also passes into the formation energies of charged states, and of those with a shallow or localised carrier.", "The remaining notes are on the crystal's structure and ground state.", "Learned potentials relaxed some other structures of this formula and put them higher, and DFT didn't calculate them, so one may still be lower."]}, "run_times": {"this_property": ["Our DFT code, r²SCAN single point (28 atoms, 18 k-points): 24 s on 4 vCPUs (AMD EPYC).", "Our DFT code, HSE06 single point with band energies (28 atoms, 18 k-points, bands at 1 k-point): 2.7 min on 32 vCPUs (AMD EPYC).", "Our DFT code, r²SCAN single point with band energies (28 atoms, 32 k-points, bands at 4 k-points): 13 s on 16 vCPUs (AMD EPYC).", "Our DFT code, r²SCAN DFPT Γ-point phonons, permittivity and Born charges with their ground state (28 atoms, 24 k-points, further k-points of its own for the field's response): 5.5 min on 16 vCPUs (AMD EPYC).", "pydefect, finite-size charge corrections, 12 runs: 2 to 3 s each on 4 vCPUs, summing to 31 s.", "Its runs, timed or not, include those on the perfect crystal, and any on an element, but not those behind its hull of competing phases."]}}